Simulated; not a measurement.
{"formula": "Ga3Cm(BO3)4", "space_group": "R32", "property": "band gap", "method": {"name": "HSE06, without phonons or spin–orbit coupling, but for the values that name the coupling", "program": "dft", "known_error": "We have no test on such magnets, and in our tests on four magnetic dioxides of actinides HSE06 missed the measured gap by 0.3 eV on average."}, "notes": ["The least direct gap is taken within one spin.", "That is with the moments along c, and is only an estimate, since a magnet's band edges may be other states in the two methods.", "Coordinates of k are in the reciprocal axes of the conventional cell.", "The remaining notes are on the crystal's structure and ground state.", "Nearly all the compounds of Cm from which the hull is built are copies of like elements' compounds, so a missing competing phase is likelier than usual.", "r²SCAN can choose the wrong magnetic order, or give one to a crystal that really has none."], "caution": "The crystal's structure or ground state is in some doubt; see the notes after the results.", "values": {"band_gap_eV": 6.39, "gap_type": "indirect", "valence_top_at": "zone-boundary point k = (0.5, 0.5, 0)", "conduction_bottom_at": "Γ", "least_direct_gap_eV": 6.62, "least_direct_gap_at": "Γ", "band_gap_with_spin_orbit_eV": 5.78}, "structure": {"cell": {"a": 9.5, "c": 7.491}, "sites": [["Ga", "9d", 0.4479, 0, 0], ["Cm", "3a", 0, 0, 0], ["B", "3b", 0, 0, 0.5], ["B", "9e", 0.555, 0, 0.5], ["O", "9e", 0.1456, 0, 0.5], ["O", "9e", 0.4094, 0, 0.5], ["O", "18f", 0.028, 0.8126, 0.187]], "relaxed_in": "r²SCAN", "starting_structure": "a guess, made by putting other elements into another crystal's structure, with its cell estimated from like compounds, by learned potentials and a fit to DFT's volumes"}, "ground_state": {"method": "r²SCAN", "program": "dft", "energy_above_hull_meV_per_atom": 6, "band_gap_eV": 4.38, "band_gap_with_spin_orbit_eV": 3.77, "magnetic_order": "ferromagnetic", "kind_of_order_is_decided_in_this_method": false}, "notes_on_the_results": {"notes": ["Both edges belong to the majority spin.", "The gap with spin–orbit coupling is HSE06's, less the 0.61 eV that the coupling takes from the gap in r²SCAN on this structure.", "The remaining notes are on the crystal's structure and ground state.", "The magnetic order is undecided, since the lowest states are too close to rank with confidence.", "The gap depends on the order: in r²SCAN and on the same k-points, another state, with opposed spins and no net moment, has a gap that is 0.09 eV wider."]}, "run_times": {"this_property": ["HSE06 single point with band energies (20 atoms, 3×3×3 k-mesh, bands at 5 k-points, spin-polarised): 2.3 min on 16 vCPUs (Intel Xeon)."]}}